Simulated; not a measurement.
{"formula": "RbAu2As", "space_group": "Cmcm", "property": "spin–orbit splittings at the band edges", "method": {"name": "r²SCAN with spin–orbit coupling", "program": "dft", "known_error": "In our tests on 11 semiconductors with no atom heavier than tellurium, r²SCAN's split-off energies were typically 5% under the measured ones (in Carrier and Wei, arXiv:cond-mat/0403409), while its gaps are usually too narrow, and its spin splittings have had only one test against measurement (Sakano et al., arXiv:1205.3005)."}, "notes": ["The bands, and so the gap, were made self-consistent with spin–orbit coupling, with no atom moved.", "The crystal has an inversion, which with time reversal keeps every level twofold, so no band's spins are split.", "Coordinates of k are in the reciprocal axes of the conventional cell."], "caution": "The crystal's structure or ground state is in some doubt; see the notes after the results.", "structure": {"cell": {"a": 4.733, "b": 14.019, "c": 7.113}, "sites": [["Rb", "4c", 0, 0.3696, 0.25], ["Au", "4a", 0, 0, 0], ["Au", "4c", 0, 0.6624, 0.25], ["As", "4c", 0, 0.1203, 0.25]], "relaxed_in": "r²SCAN+rVV10", "starting_structure": "a guess, made by putting other elements into another crystal's structure, and relaxing or resizing it with learned potentials"}, "values": {"r²SCAN_gap_without_the_coupling_eV": 0.97, "r²SCAN_gap_with_the_coupling_eV": 0.97, "valence_top_at": "near k = (0.53, 0, 0.46)", "conduction_bottom_at": "Γ", "valence_spin_splitting_meV": 0, "valence_spin_splitting_coefficient_α_eV_Å": 0, "conduction_spin_splitting_meV": 0, "conduction_spin_splitting_coefficient_α_eV_Å": 0}, "ground_state": {"method": "r²SCAN+rVV10", "program": "dft", "energy_above_hull_meV_per_atom": 36, "magnetic_order": "none"}, "notes_on_the_results": {"notes": ["Without the coupling, neither edge is a threefold level that lies clear of the other bands, so no split-off energy is given.", "The remaining notes are on the crystal's structure and ground state.", "At its size, the gap in r²SCAN+rVV10 is typically 20 to 40% too narrow, by our tests, and can be under half the real one."]}, "run_times": {"this_property": ["r²SCAN single point, 2 runs (8 atoms): 9 s (48 k-points) and 18 s (160 k-points) on 4 vCPUs (Intel Xeon).", "r²SCAN single point with band energies, 3 runs (8 atoms, 48 k-points): from 19 s (bands at 35 k-points) to 24 s (bands at 71 k-points) on 4 vCPUs (Intel Xeon), summing to 65 s.", "r²SCAN+SOC single point with band energies (8 atoms, 48 k-points, with a search for the band edges over many further k-points): 15 s on 16 vCPUs (Intel Xeon).", "Together these used 10 vCPU-minutes."]}}